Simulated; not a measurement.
{"formula": "Ca2Mn12P7", "space_group": "P-6", "property": "magnetic moments under pressure", "method": {"name": "r²SCAN, from cells of slightly less and more volume with the shape and atoms relaxed, at 0 K", "program": "dft", "known_error": "In our tests of r²SCAN on three strongly magnetic metals, the net moment's fall with pressure was within 12% of the measured one in two of them, but three times too small in YFe₂, and in 29 crystals whose d ln m/d ln V was 1 or more, another meta-GGA found no magnetic order in half, and typically differed by a factor of two in the rest."}, "notes": ["r²SCAN can give V, Cr or Mn moments that are too large, or that the real metal lacks, and may then make it far too soft. In one test, on ten metals in which a third or more of the atoms were of those elements and had at least 1 μB, three bulk moduli were 24 to 43% below the measured ones, and the rest within 18%.", "The remaining notes are on the crystal's structure and ground state.", "r²SCAN can give a metal moments that are too large, or that the real one lacks, and can choose the wrong order.", "r²SCAN's large moments on Mn made several metals' volumes over 5% too large in our tests."], "values": {"log_moment_slope_with_log_volume": 1.02, "hydrostatic_bulk_modulus_GPa": 81.5}, "structure": {"cell": {"a": 9.575, "c": 3.826}, "sites": [["Ca", "1a", 0, 0, 0], ["Ca", "1d", "1/3", "2/3", 0.5], ["Mn", "3j", 0.091, 0.3806, 0], ["Mn", "3j", 0.3872, 0.215, 0], ["Mn", "3k", 0.0524, 0.7654, 0.5], ["Mn", "3k", 0.5403, 0.1057, 0.5], ["P", "1e", "2/3", "1/3", 0], ["P", "3j", 0.0834, 0.6291, 0], ["P", "3k", 0.2531, 0.0439, 0.5]], "relaxed_in": "r²SCAN", "starting_structure": "a guess, made by putting other elements into another crystal's structure, and relaxing or resizing it with learned potentials"}, "ground_state": {"method": "r²SCAN", "program": "dft", "energy_above_hull_meV_per_atom": 27, "magnetic_order": "ferrimagnetic"}, "notes_on_the_results": {"notes": ["With 2% less and more volume (steps of 0.02 in ln V), and the shape and atoms relaxed, in the same magnetic order, the pressure changes by +1.69 and −1.57 GPa, which is a bulk modulus of 81.5 GPa. Each 1% of volume changes a by 0.33% and c by 0.35%.", "The integral of the spin density's size, which is 2.05 μB per atom, changes by −2.10% when squeezed and by +1.97% when stretched, so d ln m/d ln V is 1.02. The net moment changes by +0.063 and −0.070 μB per formula unit."]}, "run_times": {"this_property": ["r²SCAN relaxation in a fixed cell, 5 runs (21 atoms, 351 k-points, spin-polarised): from 47 s (1 step) to 92 s (4 steps) on 16 vCPUs (AMD EPYC), summing to 6.2 min."]}}